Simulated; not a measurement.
{"formula": "Cu2Sn3Cl8", "space_group": "C2/m", "property": "electric field gradients and quadrupole couplings", "method": {"name": "r²SCAN+rVV10", "program": "dft", "known_error": "In our tests on 74 crystals, 83 quadrupole couplings of various elements lay typically 10% from the measured ones, and within 25% four times in five, though small ones can be far off."}, "notes": ["The gradients are for atoms at rest. Vzz is the tensor's principal value of largest size. A coupling is the size of eQVzz/h, for the isotope's tabulated quadrupole moment Q (Stone, IAEA, INDC(NDS)-0833, 2021). A site's number counts its element's sites in the structure's order.", "Spin–orbit coupling is left out, which can move the gradients at and beside Sn. In our tests it moved some heavy elements' by next to nothing, and Bi's in Bi₂Se₃ by over half.", "The remaining notes are on the crystal's structure and ground state.", "r²SCAN binds monovalent Cu in halides too weakly against divalent Cu and the metal, by 0.3 to 0.5 eV for each Cu atom in our tests against measurement. So it makes the real CuCl, CuBr and CuI unstable, and halides with less Cu too stable.", "r²SCAN+rVV10 puts Cu's and Ag's filled d levels too high, so such a compound's gap is typically 1 to 2 eV too narrow, and can close."], "caution": "Some of these results are doubtful; see the notes after them.", "values": {"sites": {"Cu": {"Vzz_1e21_V_per_m2": 7.67, "asymmetry": 0.09, "Vzz_axis": "at 88° to its shortest bond (to Cl)", "isotope": "63Cu", "quadrupole_coupling_size_MHz": 40.8, "highest_NQR_line_MHz": 20.4}, "Sn1": {"Vzz_1e21_V_per_m2": 3.18, "asymmetry": 0.26}, "Sn2": {"Vzz_1e21_V_per_m2": 3.18, "asymmetry": 0.4}, "Cl1": {"Vzz_1e21_V_per_m2": 1.45, "asymmetry": 0.25, "isotope": "35Cl", "quadrupole_coupling_size_MHz": 2.86, "highest_NQR_line_MHz": 1.44}, "Cl2": {"Vzz_1e21_V_per_m2": 6.98, "asymmetry": 0.81, "isotope": "35Cl", "quadrupole_coupling_size_MHz": 13.8, "highest_NQR_line_MHz": 7.61}, "Cl3": {"Vzz_1e21_V_per_m2": 7.06, "asymmetry": 0.93, "isotope": "35Cl", "quadrupole_coupling_size_MHz": 14.0, "highest_NQR_line_MHz": 7.92}}}, "structure": {"cell": {"a": 12.292, "b": 8.35, "c": 7.127, "beta": 112.69}, "sites": [["Cu", "4i", 0.3781, 0, 0.9169], ["Sn", "2a", 0, 0, 0], ["Sn", "4h", 0, 0.2611, 0.5], ["Cl", "4i", 0.1344, 0, 0.7525], ["Cl", "4i", 0.368, 0, 0.2296], ["Cl", "8j", 0.1284, 0.2639, 0.242]], "relaxed_in": "r²SCAN+rVV10", "starting_structure": "a calculated one from the Alexandria database"}, "ground_state": {"method": "r²SCAN+rVV10", "program": "dft", "energy_above_hull_meV_per_atom": 79, "magnetic_order": "none"}, "notes_on_the_results": {"notes": ["By Löwdin's projections, Cu's d orbitals hold 9.85 electrons, and dxy + dx²−y² − (dxz + dyz)/2 − dz² is +0.01, with z along the axis of Vzz. These counts move charge from anions to cations, so they compare only between sites with like neighbours, and to about 0.03 electron. A positive imbalance makes Vzz more positive, but uneven p orbitals, which aren't counted, often outweigh it.", "Where the asymmetry is near 1, Vzz's sign and axis say little.", "The remaining notes are on the crystal's structure and ground state.", "The crystal's strongest bonds, judged by their lengths, formed layers before its relaxation, and now form a three-dimensional network."]}, "run_times": {"this_property": ["r²SCAN+rVV10 single point with electric field gradients (13 atoms, 126 k-points): 13 s on 16 vCPUs (Intel Xeon).", "r²SCAN+rVV10 single point (13 atoms, 126 k-points): 7 s on 16 vCPUs (AMD EPYC).", "Together these used 5.3 vCPU-minutes."]}}